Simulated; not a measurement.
{"formula": "SrRuVO6", "space_group": "P3", "property": "band gap and magnetic moments under pressure", "method": {"name": "r²SCAN, from cells of slightly less and more volume with the shape and atoms relaxed, at 0 K", "program": "dft", "known_error": "In our tests of r²SCAN on nine mostly stiff crystals without moments, the gap's dE/d ln V was on average 1.0 eV from the measured one and its dE/dP 7 meV per GPa, though a soft crystal's error per GPa can be many times that, and those tests say nothing of a magnet's slopes."}, "notes": ["The remaining notes are on the crystal's structure and ground state.", "A non-collinear magnetic order, of which none was calculated, may be lower.", "r²SCAN can choose the wrong magnetic order, or give one to a crystal that really has none."], "caution": "Some of these results are doubtful; see the notes after them.", "structure": {"cell": {"a": 5.094, "c": 5.345}, "sites": [["Sr", "1a", 0, 0, 0], ["Ru", "1b", "1/3", "2/3", 0.4649], ["V", "1c", "2/3", "1/3", 0.528], ["O", "3d", 0.3787, 0.3682, 0.6847], ["O", "3d", 0.3909, 0.0095, 0.2877]], "relaxed_in": "r²SCAN", "starting_structure": "a calculated one from the Alexandria database"}, "values": {"gap_slope_with_pressure_meV_per_GPa": -3.9, "gap_slope_with_log_volume_eV": 0.37, "least_direct_gap_slope_with_log_volume_eV": 0.41, "log_moment_slope_with_log_volume": 0.13, "hydrostatic_bulk_modulus_GPa": 94.2}, "ground_state": {"method": "r²SCAN", "program": "dft", "energy_above_hull_meV_per_atom": 63, "band_gap_eV": 1.29, "magnetic_order": "antiferromagnetic"}, "notes_on_the_results": {"notes": ["With 2% less and more volume (steps of 0.02 in ln V), and the shape and atoms relaxed, in the same magnetic order, the pressure changes by +1.97 and −1.80 GPa, which is a bulk modulus of 94.2 GPa. Each 1% of volume changes a by 0.17% and c by 0.66%.", "The r²SCAN gap changes by −8 meV when squeezed and by +7 meV when stretched, so dE/d ln V is 0.37 eV and dE/dP is −3.9 meV per GPa.", "The least direct gap changes by −9 meV when squeezed and by +8 meV when stretched, so its dE/d ln V is 0.41 eV and its dE/dP is −4.3 meV per GPa.", "The integral of the spin density's size, which is 0.33 μB per atom, changes by −0.27% when squeezed and by +0.25% when stretched, so d ln m/d ln V is 0.13.", "A slope of under 1 eV in the volume is within the method's error, so even its sign is unsure.", "The remaining notes are on the crystal's structure and ground state.", "Without a U, the gap in r²SCAN of a compound with moments on an open d shell can be several times too narrow.", "The ground state leaves out spin–orbit coupling, which is strong on Ru, and can change or remove the moments, and with them the order and any gap."]}, "run_times": {"this_property": ["r²SCAN relaxation in a fixed cell, 9 runs (36 atoms, 96 k-points, spin-polarised): from 3.3 min (3 steps) to 6.9 min (6 steps) on 16 vCPUs (AMD EPYC), summing to 48 min.", "r²SCAN single point with band energies, 3 runs (36 atoms, 96 k-points, bands at 55 k-points, spin-polarised): 92 s to 1.9 min each on 16 vCPUs (AMD EPYC), summing to 5.3 min.", "Together these used 14 vCPU-hours."]}}